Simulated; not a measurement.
{"formula": "AgScMo2O8", "space_group": "P-3m1", "property": "effective masses", "method": {"name": "r²SCAN without spin–orbit coupling or phonons, as the bare bands' conductivity masses, averaged over each edge's carriers at 300 K", "program": "The DFT code and BoltzTraP2 26.3.1", "known_error": "We have no test on bands as narrow as its holes', whose masses depend strongly on the functional, and whose real carriers often hop as small polarons, while in our tests the electrons' masses of 12 semiconductors were 8% off HSE06's."}, "notes": ["A carrier's mass is the harmonic mean over directions.", "The distance to the next band is the least at one k-point, among the states within 0.1 eV of the edge.", "Values are capped at 50 mₑ. A heavier mass is only rough, and the interpolation's noise can make it far too light.", "Coordinates of k are in the reciprocal axes of the conventional cell.", "The remaining notes are on the crystal's structure and ground state.", "r²SCAN puts Cu's and Ag's filled d levels too high, so such a compound's gap is typically 0.8 to 1.5 eV too narrow, and can close."], "caution": "Some of these results are doubtful; see the notes after them.", "structure": {"cell": {"a": 5.808, "c": 6.399}, "sites": [["Ag", "1a", 0, 0, 0], ["Sc", "1b", 0, 0, 0.5], ["Mo", "2d", "1/3", "2/3", 0.2128], ["O", "2d", "1/3", "2/3", 0.9452], ["O", "6i", 0.1648, 0.8352, 0.3014]], "relaxed_in": "r²SCAN", "starting_structure": "a calculated one from the Alexandria database"}, "values": {"electron_mass_mₑ": 2.2, "electron_masses_by_direction_mₑ": {"in the ab plane": 1.5, "along c": 26}, "electron_density_of_states_mass_mₑ": 6.5, "effective_density_of_conduction_states_at_300_K_per_cm3": 4.2e+20, "conduction_bottom_at": "Γ", "distance_to_the_next_conduction_band_eV": 0.0, "hole_mass_mₑ": 36, "hole_masses_by_direction_mₑ": {"in the ab plane": "over 50", "along c": 22}, "hole_density_of_states_mass_mₑ": 36, "effective_density_of_valence_states_at_300_K_per_cm3": 5.5e+21, "valence_top_at": "near k = (0.25, 0, 0.05)", "distance_to_the_next_valence_band_eV": 0.0}, "ground_state": {"method": "r²SCAN", "program": "dft", "energy_above_hull_meV_per_atom": 24, "magnetic_order": "none"}, "notes_on_the_results": {"notes": ["Two bands meet at the conduction bottom.", "Holes, whose edge lies at a point near k = (0.25, 0, 0.05): 52 mₑ in the ab plane and 22.3 along c, with a harmonic mean of 36.0. Their density-of-states mass, with all bands and valleys, is 36.3 mₑ. At the edge's own wavevector, the next band lies 0.03 eV lower. Among the states within 0.1 eV of the edge, that vertical distance falls to zero.", "HSE06 puts the valence top at Γ, so the holes' masses may differ from these."]}, "run_times": {"this_property": ["r²SCAN single point with band energies, 2 runs (12 atoms, 4×4×4 k-mesh): 9 s (bands at 1 k-point) and 14 s (bands at 42 k-points) on 4 vCPUs (AMD EPYC).", "r²SCAN single point with band energies, 4 runs (12 atoms, 4×4×4 k-mesh): from 8 s (bands at 136 k-points) to 18 s (bands at 320 k-points) on 16 vCPUs (AMD EPYC), summing to 48 s.", "BoltzTraP2, band interpolation and Boltzmann transport (12 atoms, 5 bands, 353 irreducible k-points): 6 s on 4 vCPUs (Intel Xeon).", "Together these used 15 vCPU-minutes."]}}